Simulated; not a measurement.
{"formula": "YCo2Al2", "space_group": "I4/mmm", "property": "magnetic ground state among collinear orders", "method": {"name": "r²SCAN", "program": "dft", "known_error": "On metals of V to Ni other than oxides and halides in our tests, it told rightly whether a magnet has a net moment or is an antiferromagnet in 82 of 96, made strong magnets' net moments 14% too large on average, and gave moments to 13 of 22 that have no magnetic order. Its competing phases and elements may have used any of our builds. Put on one zero, their energies agreed within 0.13 meV per atom in nine of ten, but about one magnetic run in fifty ended in another state."}, "notes": ["The moments are spins alone, and a site's is that within a sphere whose radius is about 0.4 of its atom's shortest bond.", "A label such as Co2 counts that element's sites, in the structure's order.", "r²SCAN puts the magnetic metals Cr, Fe and Co too low in energy beside many of their compounds, so one that has been made can seem unstable, most of all where that element is among its competing phases.", "Plain r²SCAN's moments in the antiferromagnetic metals that we tested were about right where the measured ones are large, but 1 to 2 μB too high where those are about 2 μB or less. Plain r²SCAN also gives moments, small or large, to many metals that have no magnetic order."], "caution": "Some of these results are doubtful; see the notes after them.", "structure": {"cell": {"a": 4.068, "c": 19.588}, "sites": [["Y", "4e", 0, 0, 0.1345], ["Co", "4d", 0, 0.5, 0.25], ["Co", "4e", 0, 0, 0.4332], ["Al", "4c", 0, 0.5, 0], ["Al", "4e", 0, 0, 0.3087]], "relaxed_in": "r²SCAN", "starting_structure": "a calculated one from the Alexandria database"}, "values": {"magnetic_order": "antiferromagnetic", "kind_of_order_is_decided_in_this_method": true, "net_moment_μB_per_formula_unit": 0.0, "site_moments_μB": {"Co2": [1.18, -1.18]}, "list_of_orders": [{"order": "the ground state's order (spins opposed in all of the Co2–Co2 pairs at 2.62 Å and all at 4.05 Å)", "energy_meV_per_magnetic_atom": -82}, {"order": "spins opposed in all of the Co2–Co2 pairs at 2.62 Å and half at 4.05 Å (0.8 μB on Co)", "energy_meV_per_magnetic_atom": -12.4}, {"order": "no moments", "energy_meV_per_magnetic_atom": 0}]}, "ground_state": {"method": "r²SCAN", "program": "dft", "energy_above_hull_meV_per_atom": 113}, "notes_on_the_results": {"notes": ["By their coarse meshes of k-points, the list's energies can be several meV off.", "Spins are opposed in all of the Co2–Co2 pairs at 2.62 Å. Only some starts reach its moments, and DFT often gives such a metal moments that the real one lacks, so this one's may not be real.", "This is the lowest state found from 11 collinear starts. The list's distances and energies, per magnetic atom, are from rougher runs with fewer k-points, on the structure relaxed from parallel spins. With the two compared states relaxed and with the full k-points, this state lies 89 meV per magnetic atom below the state without moments. The atoms that count as magnetic here are half of the Co."]}}